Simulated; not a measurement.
{"formula": "K2Zn3O4", "space_group": "C2/c", "property": "orbital make-up of the electronic states", "method": {"name": "r²SCAN, with Löwdin's projections of the states", "program": "our DFT code", "known_error": "In our tests on 61 crystals, our DFT code and VASP agreed within 0.05 eV on a centre and 1 point on a share nine times in ten, but another choice of orbitals often changes a share by 10 to 60% of itself, and typically moves a centre by 0.1 eV, or by 0.3 for an early metal's d and 0.7 for a metal's p."}, "notes": ["Our DFT code projects the states on free atoms' orbitals, made orthogonal by Löwdin's method, and our own script averages over energy, so counts and shares are approximate.", "A shell's centre is the mean energy of the middle 80% of its filled states, over all its element's atoms, and its marks are the means around their 10% and 90% points. Its count includes its share of the bonds, so a formally empty shell has one too.", "What a shell has below the lowest energy that is counted, as in the 2s bands of N, O and F, is left out, so its count can be short.", "In our tests against measurement (in arXiv:1505.05245 and arXiv:2007.11150), r²SCAN put the d states of Zn and Cd 1.6 to 3.2 eV too high.", "Energies are from the valence-band top, and states are counted down to −12 eV, or −17 for K 3p and Zn 3d. A shell may have gaps between its marks, so its centre is a mean and needn't be a level. Weight in a distant band can pull a mark far out, and the centre too.", "The shares of the highest filled and the lowest empty state are means over any states that are degenerate with them. Those within 0.3 eV can differ, since a flatter band nearby can outweigh that state.", "The remaining notes are on the crystal's structure and ground state.", "The gap of an oxide of Zn, Cd, In or tetravalent Sn in r²SCAN is often half the real one."], "caution": "Some of these results are doubtful; see the notes after them.", "values": {"filled_shells": {"K 3p": {"electrons_per_atom": 5.9, "centre_eV": -13.01, "lower_mark_eV": -13.4, "upper_mark_eV": -12.8}, "Zn 3d": {"electrons_per_atom": 9.9, "centre_eV": -4.8, "lower_mark_eV": -5.7, "upper_mark_eV": -2.5}, "O 2p": {"electrons_per_atom": 5.4, "centre_eV": -2.3, "lower_mark_eV": -5.5, "upper_mark_eV": -0.5}}, "shares_within_0.3_eV_of_the_valence_band_top_percent": {"O 2p": 79, "Zn 3d": 19, "the rest": 2}, "shares_within_0.3_eV_of_the_conduction_band_bottom_percent": {"O 2p": 10, "Zn 3d": 1, "the rest": 89}, "shares_of_the_highest_filled_state_percent": {"O 2p": 80, "Zn 3d": 19, "the rest": 2}, "shares_of_the_lowest_empty_state_percent": {"O 2p": 6, "Zn 3d": 1, "the rest": 93}}, "structure": {"cell": {"a": 14.745, "b": 6.359, "c": 5.707, "beta": 102.75}, "sites": [["K", "8f", 0.1185, 0.1218, 0.4875], ["Zn", "4e", 0, 0.5188, 0.25], ["Zn", "8f", 0.1914, 0.3829, 0.0853], ["O", "8f", 0.0584, 0.3221, 0.0436], ["O", "8f", 0.2363, 0.376, 0.7833]], "relaxed_in": "r²SCAN", "starting_structure": "a calculated one from the Materials Project"}, "ground_state": {"method": "r²SCAN", "program": "our DFT code", "energy_above_hull_meV_per_atom": 0, "magnetic_order": "none"}, "notes_on_the_results": {"notes": ["The highest energy at which K 3p holds most of the states is −12.73 eV, and the next band begins 6.60 eV above that.", "The rest of the states lies in shells that aren't named, such as most elements' outer s, or in no orbital, as between the atoms. At the conduction-band bottom it is so large that the named shells are a poor description. Most metals' empty p shells aren't projected on, so their neighbours' counts and shares take in part of that weight."]}, "run_times": {"this_property": ["Our DFT code, r²SCAN single point with density of states (18 atoms, 5×5×5 k-mesh, 10×10×10 k-mesh for the density of states): 34 s on 16 vCPUs (AMD EPYC)."]}}